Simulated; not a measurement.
{"reaction": "MoF4 + SiH4 → MoHF3 + SiH3F", "what": "Exchange of F in molybdenum tetrafluoride with SiH4, giving the hydride and SiH3–F, in the gas", "about": "Each species is calculated as one uncharged molecule in vacuum, in its lowest form found, whatever its form in a real solid, liquid or vapour. Molecules are chosen to fill series, and some have never been made.", "series": ["Exchange of F in MF4 with SiH4, giving the hydride and SiH3–F, in the gas", "Exchange of X in MoX4 with SiH4, giving the hydride and SiH3–X, in the gas", "Exchange of F in MoF4 with a co-reactant, in the gas"], "method": {"program": "The DFT code, in Gaussian basis sets, with all electrons and scalar relativity (X2C).", "structures": "Shapes, conformers and spins were searched with the learned potential OrbMol-v2. The lowest few of each spin were then relaxed in PBE0-D3(BJ), which also gave the harmonic vibrations. That used x2c-TZVPPall on C and H, and the energies' basis on other atoms.", "energies": "Single points on those structures, each with a search for lower electronic states, in x2c-TZVPPall (quadruple zeta from K on) with added diffuse functions, and with no counterpoise correction. Open shells are unrestricted, and so is a singlet where that lowers it. Each species has the spin that is lowest in ωB97M-V, which is the main method. ωB97M(2) is a double hybrid. Its second-order term can fail badly for a partly filled d shell, above all in the first row.", "CCSD(T)": "On restricted Hartree–Fock orbitals, in x2c-TZVPPall, plus MP2's change on going to x2c-QZVPPall with added diffuse functions. Hf to Hg instead have cc-pwCVTZ-PP and cc-pwCVQZ-PP, with core potentials. The valence is correlated, with any shells just under it, and the rest is frozen. It isn't extrapolated to a complete basis.", "thermal_terms": "An ideal gas at 1 bar, of rigid rotors with PBE0-D3(BJ)'s unscaled harmonic vibrations. The entropy of modes under about 100 cm⁻¹ is damped by Grimme's formula. Only one conformer counts, so entropies and free energies of floppy molecules are rough. All the methods share these terms, and the spin–orbit shift.", "charges_and_bond_orders": "Intrinsic charges and spin populations come from the DFT code's own form of intrinsic atomic orbitals, and bond orders are Wiberg–Mayer indices in similar orbitals.", "spin_orbit_coupling": "Its shift is that of self-consistent two-component PBE0, in a triple-zeta basis with spin–orbit core potentials on heavy atoms. A light degenerate radical has its first-order lowering instead, and a free F, Cl or Br atom has its hydride's shift plus that lowering (an atom's from the DFT code's built-in PBE atom)."}, "check_against_measurements": "This reaction counts as unchecked, as the check had too few cases like it. On 30 measured exchange enthalpies (nearly all the mean, per ligand, of replacing all of a centre's halides, methyls or hydrides with HF or water), ωB97M-V is off by a mean of 5 kJ/mol (11%), and passes the marks that were set beforehand.", "check_of_the_search": "Of 139 random reactions that were searched again, with 2.5 times the effort and other random starts, 0 of 263 species and 2 of 32 saddles came out over 4 kJ/mol lower. The largest fall in a barrier was 41 kJ/mol (13%). The reaction enthalpies moved by a mean of 0.1 kJ/mol (0.04%). That leaves out 1 whose repeat hadn't ended.", "products_less_reactants": {"enthalpy_at_298_K_kJ_per_mol": {"ωB97M-V": -47.6, "PBE0-D3(BJ)": -40.0, "r²SCAN-D4": -37.7, "ωB97M(2)": -40.9, "CCSD(T)": -59.1}, "agreement": "The 5 values agree on its sign. They span 21 kJ/mol, or 45% of ωB97M-V's.", "its_parts_kJ_per_mol": {"ωB97M-V electronic energy": -48.1, "spin–orbit shift": 0.2, "PBE0-D3(BJ) zero-point energy": 3.4, "heating to 298 K": -3.1}, "PBE0-D3(BJ)_entropy_at_298_K_J_per_mol_K": 12, "ωB97M-V_Gibbs_energy_at_1_bar_kJ_per_mol": {"298 K": -51, "500 K": -55, "700 K": -60}, "D3(BJ)_dispersion's_part_of_PBE0's_value_kJ_per_mol": 0.1}, "barrier": {"path": "One step, in the reactant's spin, in which one molecule of silane passes a hydrogen to the centre and takes the ligand, through a four-membered ring. No other mechanism was searched, and one may be faster. Oxidative addition followed by reductive elimination, a common path on a centre with d electrons to spare, wasn't searched.", "no_result": "The learned potential OrbMol-v2 found a saddle point, but neither PBE0-D3(BJ) nor ωB97M-V gave one from it that joins these reactants and products. That doesn't show that there is none."}, "species": [{"species": "MoF4", "name": "molybdenum tetrafluoride", "formula": "F4Mo", "spin": "triplet", "⟨S²⟩_in_ωB97M-V": 2.005, "spins_tried": ["singlet", "triplet"], "electronic_energies_of_other_low_spins_over_this_one_kJ_per_mol": {"broken-symmetry singlet (a mixture of spins, with ⟨S²⟩ = 0.99 in ωB97M-V)": {"ωB97M-V": 34.7, "PBE0-D3(BJ)": 40.0, "r²SCAN-D4": 45.6, "ωB97M(2)": 36.7}}, "starts_relaxed": {"by the learned potential": 34, "by DFT, until clearly higher": 10}, "in_PBE0-D3(BJ)": {"bonds_to_the_centre": [{"ligand": "F", "count": 4, "distances_Å": {"Mo–F": 1.848}, "bond_order": 0.82, "relaxed_force_constant_N_per_m": 440, "ligand's_intrinsic_charge_e": -0.48}], "angles_degrees": {"F–Mo–F": [109, 110]}, "centre's_charge_e": {"intrinsic": 1.93, "Bader": 2.48}, "centre's_intrinsic_spin_population": 1.72, "dipole_moment_D": 0.02, "highest_filled_level_eV": -7.46, "orbital_gap_eV": 4.89, "zero_point_energy_kJ_per_mol": 19.9, "entropy_at_298_K_J_per_mol_K": 343, "strongest_harmonic_infrared_bands_[cm⁻¹,km/mol]": [[101, 99], [685, 581]], "atoms_Å": "Mo 0.000 0.000 0.000; F 0.340 -1.694 -0.655; F -1.807 0.170 0.346; F 0.509 1.256 -1.256; F 0.954 0.265 1.561"}}, {"species": "SiH4", "name": "silane", "formula": "H4Si", "smiles": "[SiH4]", "spin": "singlet"}, {"species": "MoHF3", "name": "trifluorohydridomolybdenum", "formula": "HF3Mo", "spin": "triplet", "⟨S²⟩_in_ωB97M-V": 2.008, "spins_tried": ["singlet", "triplet"], "electronic_energies_of_other_low_spins_over_this_one_kJ_per_mol": {"broken-symmetry singlet (a mixture of spins, with ⟨S²⟩ = 1.00 in ωB97M-V)": {"ωB97M-V": 38.1, "PBE0-D3(BJ)": 39.9, "r²SCAN-D4": 41.6, "ωB97M(2)": 38.3}}, "starts_relaxed": {"by the learned potential": 34, "by DFT, until clearly higher": 10}, "in_PBE0-D3(BJ)": {"bonds_to_the_centre": [{"ligand": "H", "count": 1, "distances_Å": {"Mo–H": 1.654}, "bond_order": 0.92, "relaxed_force_constant_N_per_m": 237, "ligand's_intrinsic_charge_e": -0.12}, {"ligand": "F", "count": 3, "distances_Å": {"Mo–F": 1.842}, "bond_order": 0.82, "relaxed_force_constant_N_per_m": 452, "ligand's_intrinsic_charge_e": -0.48}], "angles_degrees": {"F–Mo–F": [118], "F–Mo–H": [98]}, "centre's_charge_e": {"intrinsic": 1.56, "Bader": 2.15}, "centre's_intrinsic_spin_population": 1.9, "dipole_moment_D": 0.58, "highest_filled_level_eV": -7.46, "orbital_gap_eV": 4.96, "zero_point_energy_kJ_per_mol": 33.2, "entropy_at_298_K_J_per_mol_K": 321, "strongest_harmonic_infrared_bands_[cm⁻¹,km/mol]": [[169, 29], [457, 62], [690, 16], [712, 403], [2017, 71]], "atoms_Å": "Mo 0.000 0.000 0.000; H 0.767 -1.177 -0.873; F 1.135 1.393 -0.407; F 0.146 -0.786 1.660; F -1.628 -0.076 -0.858"}}, {"species": "SiH3F", "name": "fluorosilane", "formula": "H3FSi", "spin": "singlet", "starts_relaxed": {"by the learned potential": 16, "by DFT, until clearly higher": 3}, "in_PBE0-D3(BJ)": {"bonds_to_the_centre": [{"ligand": "H", "count": 3, "distances_Å": {"Si–H": 1.481}, "bond_order": 0.93, "relaxed_force_constant_N_per_m": 290, "ligand's_intrinsic_charge_e": -0.15}, {"ligand": "F", "count": 1, "distances_Å": {"Si–F": 1.601}, "bond_order": 0.66, "relaxed_force_constant_N_per_m": 518, "ligand's_intrinsic_charge_e": -0.57}], "angles_degrees": {"F–Si–H": [108], "H–Si–H": [111]}, "centre's_charge_e": {"intrinsic": 1.01, "Bader": 2.88}, "dipole_moment_D": 1.3, "highest_filled_level_eV": -9.79, "orbital_gap_eV": 9.32, "zero_point_energy_kJ_per_mol": 71.4, "entropy_at_298_K_J_per_mol_K": 239, "strongest_harmonic_infrared_bands_[cm⁻¹,km/mol]": [[717, 103], [871, 65], [954, 155], [979, 183], [2250, 287]], "atoms_Å": "Si 0.000 0.000 0.000; H 0.004 1.118 -0.970; H -0.949 0.270 1.104; H 1.362 -0.237 0.529; F -0.480 -1.324 -0.762"}}], "run_times": ["search over shapes, conformers and spins, with the learned potential OrbMol-v2, 4 runs (5 atoms): 10 to 21 s each on 4 vCPUs (AMD EPYC, Intel Xeon).", "PBE0-D3(BJ) relaxations and vibrations, in the DFT code, 4 runs (5 atoms): 10 to 1,147 s each on 4 vCPUs (AMD EPYC).", "single points in four functionals, with PBE0's charges and bond orders, in the DFT code, 6 runs (5 atoms): 12 to 113 s each on 4 vCPUs (AMD EPYC).", "PBE0 single points without and with spin–orbit coupling, in the DFT code, 4 runs (5 atoms): 2 to 48 s each on 4 vCPUs (AMD EPYC).", "CCSD(T) in a triple-zeta basis, and MP2 in a quadruple-zeta one, in the DFT code, 2 runs (5 atoms): 114 to 154 s each on 8 vCPUs (AMD EPYC).", "CCSD(T) in a triple-zeta basis, and MP2 in a quadruple-zeta one, in the DFT code, 2 runs (5 atoms): 4 to 5 s each on 4 vCPUs (AMD EPYC).", "search for the saddle point, with the learned potential OrbMol-v2 (10 atoms): 119 s on 4 vCPUs (AMD EPYC).", "PBE0-D3(BJ) saddle search and vibrations, in the DFT code (10 atoms): 936 s on 4 vCPUs (AMD EPYC).", "ωB97M-V saddle search, relaxations and vibrations, in the DFT code (10 atoms): 2,041 s on 8 vCPUs (Intel Xeon)."]}